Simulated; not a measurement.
{"subject": "AlP with Te on 6.25% of the P sites (1.5×10²¹ cm⁻³)", "series": ["Dopants on 6.25% of the P sites of AlP (1.5×10²¹ cm⁻³)", "Te on P in AlP"], "host": {"name": "AlP", "space_group": "F-43m", "conventional_vectors_ang": {"a": [5.478, 0.0, 0.0], "b": [0.0, 5.478, 0.0], "c": [0.0, 0.0, 5.478]}, "about": "Its lattice was relaxed beforehand in our DFT code, with r²SCAN.", "conduction_edge_at": "X", "valence_edge_at": "Γ"}, "cell": {"about": "One neutral dopant in a periodic cell with the undoped lattice, so the dopants form an ordered array, all of them substitutional, with no pairs, clusters or compensating defects. It doesn't show whether so much can be dissolved, or how much of it would be active in a real sample. In particular, one neutral dopant can't form a negative DX centre by taking another's electron.", "formula": "Al16P15Te", "nearest_dopants_apart_ang": 9.5, "vectors_ang": [[-5.478, 5.478, 5.478], [5.478, -5.478, 5.478], [5.478, 5.478, -5.478]]}, "structure": {"method": "r²SCAN in VASP 6.6.1 (our patched build), on a k-mesh of 3×3×3, through Γ, with our own optimiser. PBEsol first relaxed 6 starts with no symmetry in a cell of 64 atoms: the dopant on its site, with its neighbours moved out or in, with a bond broken in either of two ways, and shaken. r²SCAN then relaxed the lowest few there, each with the symmetry that it nearly had, and the best once more with no symmetry and a bond stretched. The lowest, and up to three others that might be lower at this concentration, were then relaxed in this cell. A form with less symmetry is taken only if it's lower by about 0.03 eV. In r²SCAN, a dopant whose valence differs from the replaced atom's began with a moment, and unless one is given lost it, or was lower without it. A hybrid's own relaxation, which wasn't run, might trap a carrier that this leaves free. On a k-mesh of 6×6×6, shifted off Γ, the best form's forces were large, so it was relaxed again there.", "site": "P site, beside 4 Al", "point_group": "-43m", "keeps_the_site's_symmetry": true, "dopant's_move_ang": 0.0, "bonds_ang": ["Al 2.657", "Al 2.657", "Al 2.657", "Al 2.657"], "the_replaced_atom's_bonds_ang": ["Al 2.372", "Al 2.372", "Al 2.372", "Al 2.372"], "atoms_near_the_dopant_ang": ["Te 0.000 0.000 0.000", "Al -1.534 1.534 1.534", "Al -1.534 -1.534 -1.534", "Al 1.534 -1.534 1.534", "Al 1.534 1.534 -1.534", "P -0.018 -2.767 2.767", "P -0.018 2.767 -2.767", "P -2.767 -0.018 2.767", "P 2.767 2.767 0.018", "P 2.767 0.018 2.767", "P -2.767 2.767 -0.018", "P 0.018 2.767 2.767", "P 0.018 -2.767 -2.767", "P 2.767 -0.018 -2.767", "P 2.767 -2.767 -0.018", "P -2.767 0.018 -2.767", "P -2.767 -2.767 0.018"]}, "lattice_strain": {"method": "r²SCAN in VASP 6.6.1 (our patched build): the doped cell's stress, less the undoped cell's and corrected for the plane waves' cutoff and the forces left on its atoms, over the host's stiffness. This is the strain that would free the cell, to first order, averaged over the dopant's orientations. It includes the free carriers' own effect. The bands below are at the undoped lattice, and the gap's further change is the undoped host's under this strain, in r²SCAN.", "known_error": "Against measured lattices, for 17 dopants in Si, Ge, diamond, GaAs, GaSb and two oxides, the median error in the strain over the dopants' density was 0.25 Å³, or 9%, with every sign right, which passed our check. In those oxides, Nb's in SrTiO₃ was 1% too large, and Sn's in In₂O₃ 37% too small. It has no layered host.", "mean_linear_strain_percent": 0.596, "linear_strain_over_the_dopants'_density_ang3": 3.92, "gap's_further_change_eV": 0.032}, "bands": {"method": "Each method is a self-consistent run in VASP 6.6.1 (our patched build) on the structure above, with a Gaussian smearing of 0.08 eV and no spin–orbit coupling. Our own script unfolds its orbitals by projecting them on the host's Bloch states. A doped cell's band edge is where most of the weight of the host's edge state has gone, so the dopant's own states may lie in the gap beyond it. Where the dopant splits degenerate states, an edge or valley is the mean of those that fold onto one k-point of the cell. Changes are from the same cell with no dopant, and an edge's own shift is against the mean potential at the cores of the host's atoms beyond the dopant's neighbours. A share on an atom is that of the weight within all the atoms' spheres. Carriers count as free where over half of their orbital (or 35%, if that gives a whole number of them) lies on the host's few states nearest the edge, or nearly all on its nearest dozen, and the edge itself holds some. Two filled orbitals that share one such state evenly count as one. The plane waves reach 330 eV, with the PAW files Al_GW, P_GW and Te_GW. The undoped host's Fermi surface for that many carriers comes from fine k-meshes of its primitive cell, in the same method, at 0 K, and gives the rigid bands' values. The unfolded band's shift and slope at 2 pairs of k-points then give the values with the dopant, and those with the same carriers in a uniform background in its place. Those points lie away from the array's Bragg planes, on HSE06's surface for the nearest of 0.5, 1, 2 or 3 carriers in the cell. An ordered array also slows an orbital just by mixing in the host's states that it folds nearby, as a random alloy wouldn't. So the slope is divided by that which the same mixture of up to 14 of the nearest would have in the rigid bands. The Fermi level and the edges keep the array's repulsion between those states, except among nearly level ones, whose mean is taken. The optical mass is ne²/ε₀ωp², with ωp unscreened, so a measured plasma edge lies lower by about √ε∞. It has no enhancement by phonons. None of these functionals has the carriers' dynamical screening, which narrows a real doped crystal's gap, and only the hybrid has part of their exchange. The array folds host states near the conduction edge onto each other, and the dopant's self-consistent potential mixes them. The scattering potential is the root-mean-square matrix element between those that first become nearly level, about 0.00 eV from the edge and 1.15 Å⁻¹ apart, times the cell's volume. Where a second band is nearly level at the same wavevector, the mean includes the element with it too, which may be zero by symmetry. In the Born approximation the rate of scattering between them goes as its square. It isn't a mobility, and says nothing of scattering between other states. It's left out where the dopant mixes them strongly with further levels.", "known_error": "The masses missed our check against measured plasma energies: for 10 pairs of host and dopant, HSE06's median error was 32%, and the meta-GGAs' 19 to 34%. In HSE06, Mo in In₂O₃ got no mass, and counts as a miss. P in Ge was within 1%, Sn in In₂O₃ about 10% too light, C in GaAs 45% too heavy, and Nb in SrTiO₃ 65% too light. Two labs' masses for Al in ZnO themselves differ by a factor of 1.8. The rise of the absorption edge, or of the Fermi level over the valence edge, missed our check: for 10 donors in oxides and GaN, HSE06's was always above the measured one, by a median of 0.24 eV, or 82%, and the meta-GGAs' by 0.23 to 0.29 eV. It had the right order in 39 of the 41 pairs of one lab's samples that differ by over 0.05 eV. The gap's narrowing by carriers missed our check: for Si in β-Ga₂O₃ and Zn in GaAs, HSE06 gave only about 12% of that inferred from measurements, and the meta-GGAs about 5%. In our tests on F in ZnO and Al in Si, a cutoff of 620 eV with finer grids moved the meta-GGAs' change of gap, Fermi level and mass by at most 1%. For Al in 54 atoms of Si, a finer k-mesh moved HSE06's by 3%, 1% and under 1%. The array's shape matters. For 147 dopants in two shapes of cell, scaled to one concentration, r²SCAN's change of gap differed by a median of 0.012 eV (28% of it), and for one in ten by over 0.04 eV, or more than its own size. Between two shapes of cell, for 120 donors and acceptors in r²SCAN, the dopant's effect on the Fermi level differed by a median of 0.006 eV (2% of its depth), and for one in ten by over 0.04 eV (9%). Its effect on the mass differed by under 4% of the mass for nine in ten.", "HSE06, a screened hybrid": {"k_mesh": "2×2×2, shifted off Γ", "spin": "It was run without spin.", "outcome": "Each dopant gives 1 free electron to the host's conduction band, or 1.5×10²¹ cm⁻³.", "undoped_gap_eV": 2.284, "gap_change_eV": -0.083, "conduction_edge": {"shift_eV": -0.152, "weight_kept_percent": 99, "on_the_dopant_percent": 4.1, "split_between": [{"shift_eV": -0.47, "weight_percent": 33}, {"shift_eV": 0.006, "weight_percent": 66}]}, "valence_edge": {"shift_eV": -0.069, "weight_kept_percent": 99, "on_the_dopant_percent": 8.4}, "free_electrons": {"with_the_dopant": {"fermi_level_above_the_valence_edge_eV": 2.692, "optical_mass_in_electron_masses": 0.416, "unscreened_plasma_energy_eV": 2.24}, "undoped_in_a_uniform_background": {"gap_change_eV": -0.074, "fermi_level_above_the_conduction_edge_eV": 0.548, "optical_mass_in_electron_masses": 0.432, "unscreened_plasma_energy_eV": 2.2}, "undoped_with_rigid_bands": {"fermi_level_above_the_conduction_edge_eV": 0.534, "optical_mass_in_electron_masses": 0.443, "unscreened_plasma_energy_eV": 2.18, "states_at_the_fermi_level_per_eV_cm3": 5.2e+21}}, "band_at_the_fermi_surface": {"slope_over_the_undoped_band's": 1.06, "at_each_pair_of_k_points": [1.06, 1.07], "with_only_the_seven_nearest_put_down_to_the_array": 1.06, "with_the_array's_own_slowing": 1.06, "weight_kept_percent": 87, "on_the_dopant_percent": 4.7, "mostly_in_its_shell": "s", "on_the_replaced_atom_when_undoped_percent": 2.6}, "scattering_potential_for_electrons_eV_ang3": 100.0}, "r²SCAN, a meta-GGA": {"k_mesh": "6×6×6, shifted off Γ", "spin": "It was run without spin.", "outcome": "Each dopant gives 1 free electron to the host's conduction band, or 1.5×10²¹ cm⁻³.", "undoped_gap_eV": 1.933, "gap_change_eV": -0.029, "conduction_edge": {"shift_eV": -0.101, "weight_kept_percent": 99, "on_the_dopant_percent": 4.1, "split_between": [{"shift_eV": -0.377, "weight_percent": 33}, {"shift_eV": 0.035, "weight_percent": 66}]}, "valence_edge": {"shift_eV": -0.072, "weight_kept_percent": 99, "on_the_dopant_percent": 8.1}, "free_electrons": {"with_the_dopant": {"fermi_level_above_the_conduction_edge_eV": 0.476, "fermi_level_above_the_valence_edge_eV": 2.38, "optical_mass_in_electron_masses": 0.44, "unscreened_plasma_energy_eV": 2.18}, "undoped_in_a_uniform_background": {"gap_change_eV": -0.021, "fermi_level_above_the_conduction_edge_eV": 0.521, "optical_mass_in_electron_masses": 0.454, "unscreened_plasma_energy_eV": 2.15}, "undoped_with_rigid_bands": {"fermi_level_above_the_conduction_edge_eV": 0.517, "optical_mass_in_electron_masses": 0.457, "unscreened_plasma_energy_eV": 2.14, "states_at_the_fermi_level_per_eV_cm3": 5.4e+21}, "rigid_bands'_change_with_spin_orbit_coupling": {"fermi_level's_depth_eV": 0.0, "optical_mass_percent": 0}}, "band_at_the_fermi_surface": {"slope_over_the_undoped_band's": 1.04, "at_each_pair_of_k_points": [1.03, 1.04], "with_only_the_seven_nearest_put_down_to_the_array": 1.04, "with_the_array's_own_slowing": 1.03, "weight_kept_percent": 89, "on_the_dopant_percent": 4.6, "mostly_in_its_shell": "s", "on_the_replaced_atom_when_undoped_percent": 2.7}, "scattering_potential_for_electrons_eV_ang3": 90.0}, "TASK, a meta-GGA made for band gaps": {"k_mesh": "6×6×6, shifted off Γ", "spin": "It was run without spin.", "outcome": "Each dopant gives 1 free electron to the host's conduction band, or 1.5×10²¹ cm⁻³.", "undoped_gap_eV": 2.491, "gap_change_eV": -0.092, "conduction_edge": {"shift_eV": -0.166, "weight_kept_percent": 99, "on_the_dopant_percent": 4.2, "split_between": [{"shift_eV": -0.515, "weight_percent": 33}, {"shift_eV": 0.007, "weight_percent": 66}]}, "valence_edge": {"shift_eV": -0.075, "weight_kept_percent": 99, "on_the_dopant_percent": 8.0}, "free_electrons": {"with_the_dopant": {"fermi_level_above_the_valence_edge_eV": 2.892, "optical_mass_in_electron_masses": 0.409, "unscreened_plasma_energy_eV": 2.27}, "undoped_in_a_uniform_background": {"gap_change_eV": -0.093, "fermi_level_above_the_conduction_edge_eV": 0.567, "optical_mass_in_electron_masses": 0.426, "unscreened_plasma_energy_eV": 2.22}, "undoped_with_rigid_bands": {"fermi_level_above_the_conduction_edge_eV": 0.55, "optical_mass_in_electron_masses": 0.438, "unscreened_plasma_energy_eV": 2.19, "states_at_the_fermi_level_per_eV_cm3": 5.1e+21}}, "band_at_the_fermi_surface": {"slope_over_the_undoped_band's": 1.07, "at_each_pair_of_k_points": [1.06, 1.08], "with_only_the_seven_nearest_put_down_to_the_array": 1.07, "with_the_array's_own_slowing": 1.07, "weight_kept_percent": 84, "on_the_dopant_percent": 4.8, "mostly_in_its_shell": "s", "on_the_replaced_atom_when_undoped_percent": 2.9}, "scattering_potential_for_electrons_eV_ang3": 110.0}, "LAK, a meta-GGA made for gaps and bonding": {"k_mesh": "6×6×6, shifted off Γ", "spin": "It was run without spin.", "outcome": "Each dopant gives 1 free electron to the host's conduction band, or 1.5×10²¹ cm⁻³.", "undoped_gap_eV": 2.399, "gap_change_eV": -0.045, "conduction_edge": {"shift_eV": -0.11, "weight_kept_percent": 99, "on_the_dopant_percent": 4.3, "split_between": [{"shift_eV": -0.39, "weight_percent": 33}, {"shift_eV": 0.029, "weight_percent": 66}]}, "valence_edge": {"shift_eV": -0.065, "weight_kept_percent": 99, "on_the_dopant_percent": 8.4}, "free_electrons": {"with_the_dopant": {"fermi_level_above_the_conduction_edge_eV": 0.435, "fermi_level_above_the_valence_edge_eV": 2.789, "optical_mass_in_electron_masses": 0.461, "unscreened_plasma_energy_eV": 2.13}, "undoped_in_a_uniform_background": {"gap_change_eV": -0.013, "fermi_level_above_the_conduction_edge_eV": 0.479, "optical_mass_in_electron_masses": 0.482, "unscreened_plasma_energy_eV": 2.09}, "undoped_with_rigid_bands": {"fermi_level_above_the_conduction_edge_eV": 0.477, "optical_mass_in_electron_masses": 0.483, "unscreened_plasma_energy_eV": 2.08, "states_at_the_fermi_level_per_eV_cm3": 5.8e+21}}, "band_at_the_fermi_surface": {"slope_over_the_undoped_band's": 1.05, "at_each_pair_of_k_points": [1.04, 1.05], "with_only_the_seven_nearest_put_down_to_the_array": 1.05, "with_the_array's_own_slowing": 1.04, "weight_kept_percent": 89, "on_the_dopant_percent": 4.9, "mostly_in_its_shell": "d", "on_the_replaced_atom_when_undoped_percent": 2.6}, "scattering_potential_for_electrons_eV_ang3": 92.0}}, "run_times": ["PBEsol relaxation of a doped cell in VASP, 6 runs (64 atoms): 170 to 375 s each on 8 vCPUs (AMD EPYC, Intel Xeon).", "r²SCAN relaxation of a doped cell in VASP (64 atoms): 384 s on 16 vCPUs (AMD EPYC).", "r²SCAN relaxation of a doped cell in VASP (64 atoms): 1,001 s on 32 vCPUs (AMD EPYC).", "r²SCAN relaxation of a doped cell in VASP, 2 runs (32 atoms): 186 to 265 s each on 8 vCPUs (AMD EPYC).", "r²SCAN bands of the doped cell in VASP, 2 runs (32 atoms): 352 to 355 s each on 8 vCPUs (AMD EPYC).", "r²SCAN stress of the doped cell in VASP, 2 runs (32 atoms): 431 to 447 s each on 8 vCPUs (AMD EPYC).", "r²SCAN stress of the undoped cell in VASP (32 atoms): 349 s on 8 vCPUs (AMD EPYC).", "r²SCAN bands of the undoped cell in VASP (32 atoms): 328 s on 8 vCPUs (AMD EPYC).", "r²SCAN bands of the undoped cell with carriers in a uniform background in VASP (32 atoms): 290 s on 8 vCPUs (AMD EPYC).", "TASK bands of the doped cell in VASP (32 atoms): 168 s on 8 vCPUs (AMD EPYC).", "TASK bands of the undoped cell in VASP (32 atoms): 329 s on 8 vCPUs (AMD EPYC).", "TASK bands of the undoped cell with carriers in a uniform background in VASP (32 atoms): 254 s on 8 vCPUs (AMD EPYC).", "LAK bands of the doped cell in VASP (32 atoms): 331 s on 8 vCPUs (Intel Xeon).", "LAK bands of the undoped cell in VASP (32 atoms): 335 s on 8 vCPUs (AMD EPYC).", "LAK bands of the undoped cell with carriers in a uniform background in VASP (32 atoms): 337 s on 8 vCPUs (AMD EPYC).", "HSE06 bands of the doped cell in VASP (32 atoms): 381 s on 16 vCPUs (Intel Xeon).", "HSE06 bands of the undoped cell in VASP (32 atoms): 320 s on 16 vCPUs (AMD EPYC).", "HSE06 bands of the undoped cell with carriers in a uniform background in VASP (32 atoms): 334 s on 16 vCPUs (Intel Xeon)."]}